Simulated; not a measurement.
{"formula": "KLiYF5", "space_group": "P2_1/c", "property": "point defect", "of": {"defect": "Gd on Y's site"}, "method": {"name": "r²SCAN supercell at one k-point, searched from several starting structures in PBEsol, relaxed in VASP, given its energies by single points in our DFT code, corrected for its size, and set against HSE06's band edges, with the 4f electrons of Gd held in the core, as many as Gd³⁺ has, but only in VASP", "program": "VASP 6.6.1 for the supercells' structures, with our DFT code for their energies, our DFT code for the band edges and the permittivity, and pydefect 0.10.1 for the correction", "known_error": "This sort of defect wasn't checked systematically, but donors' levels deeper than 0.1 eV were 0.4 eV from measured ones on average, and anion vacancies' 0.6 eV; any level at which the 4f shell of Gd gains or loses an electron is missing, and so is any charge that needs one; formation energies were 0.5 eV off for Schottky and Frenkel pairs, nearly all in halides, and a like calculation of neutral oxygen vacancies was 0.8 eV off. All those tests but the oxygen vacancies' had VASP's energies for the supercells, and not our DFT code's. The cells weren't relaxed again in our DFT code, which would usually change the energies only slightly."}, "notes": ["Charges from +2 to −2 were calculated, in a supercell of 96 atoms whose images lie 10.6 Å apart. There, at one mean-value k-point, away from Γ, VASP relaxed 15 defect structures with PBEsol, and then, with r²SCAN, the best at each charge that the defect held. A relaxation stops, often at its first step in the second functional, once it is predicted to gain under 4 meV more in the first or 8 meV in the second, and that gain is counted. One that runs out of steps may have up to 50 meV left. The size correction (after Kumagai and Oba) uses a static permittivity of 6.5 to 6.7 by axis.", "F₂ is taken as no richer than at 1000 K and 1 bar, and all else is at 0 K.", "An electron that might trap itself beside it wasn't sought. Only the nearest neighbours are listed, so longer bonds may be left out. HSE06 often makes so wide a gap too narrow, by a few tenths of an eV or, in the widest, by over 2 eV, so levels may lie further from one edge or both than is given, and one just inside the true gap may be missed. The edges' error also passes into the formation energies of charged states, and of those with a shallow or localised carrier.", "The remaining notes are on the crystal's structure and ground state.", "The gap of a halide in r²SCAN is typically 25 to 35% too narrow, by our tests."], "caution": "Some of these results are doubtful; see the notes after them.", "structure": {"cell": {"a": 6.447, "b": 11.697, "c": 6.269, "beta": 113.58}, "sites": [["K", "4e", 0.0551, 0.1508, 0.0408], ["Li", "4e", 0.4394, 0.745, 0.5391], ["Y", "4e", 0.3176, 0.5026, 0.18], ["F", "4e", 0.044, 0.5095, 0.8249], ["F", "4e", 0.276, 0.6966, 0.2218], ["F", "4e", 0.2908, 0.175, 0.7834], ["F", "4e", 0.3345, 0.5331, 0.549], ["F", "4e", 0.4619, 0.1058, 0.4627]], "relaxed_in": "r²SCAN", "starting_structure": "a measured one from the Crystallography Open Database"}, "values": {"host_band_gap_eV": 9.56, "stable_charges": [0], "transition_levels": [], "formation_energy_with_fermi_level_at_valence_band_top_eV": {"0": 0.11}, "formation_energy_with_fermi_level_in_mid_gap_eV": 0.11, "growth_for_these_energies": {"favours_the_defect": "most", "chemical_potentials_from_elements_at_0_K_eV": {"Gd": 0.0, "Y": -0.29}, "in_equilibrium_with": ["solid LiF from the Materials Project", "solid KGdF₄ from the Materials Project"]}}, "ground_state": {"method": "r²SCAN", "program": "our DFT code", "energy_above_hull_meV_per_atom": 0, "magnetic_order": "none"}, "notes_on_the_results": {"notes": ["Aligned by the mean electrostatic potential, HSE06's valence-band top lies 1.06 eV below r²SCAN's, and its conduction-band bottom 0.31 eV above r²SCAN's, whose gap is 8.19 eV with the supercell's settings. Unless it is said below, a deep level stays put while those edges move, so its depth changes by that edge's shift.", "The formation energies and levels are from single points in our DFT code with r²SCAN, at the same k-point, on the structures that VASP relaxed: the perfect cell's and the defect's at a charge of 0. The elements' energies are our DFT code's too, as the chemical potentials are. The structures, the spins, the orbitals that decide which states count, the trapped hole's binding and the relaxation that follows a capture are VASP's. So are r²SCAN's own gap and band edges above, and the energy by which the perfect crystal traps a carrier, which therefore compares only roughly with the energies here. In our DFT code, Gd's seven 4f electrons are in the valence, with their spins parallel to any others.", "At a charge of 0, it has 8 F at 2.22 to 2.34 Å, where Y had 8 F at 2.20 to 2.32 Å. At a charge of +1 the defect has the localised hole. It is shared by two F, which close from 2.49 to 1.94 Å and hold 48% of its orbital each.", "The following capture's numbers are only for information, and aren't settled, since the energy of one of its two charges isn't. At a charge of +1 the defect can capture an electron from the conduction-band bottom, which frees 7.58 eV. The atoms then move, by 5.1 amu^½ Å in mass-weighted distance, and give 2.69 eV to phonons, so the emission peaks at 4.90 eV. Of that relaxation, 0.57 eV is the correction for the cell's size, mostly for the ions' polarisation beyond it. The motion and its forces are only those within the cell. By the forces that set off that motion, the phonons' mean energy is 55 meV, and so the Huang–Rhys factor is 49. That makes the band 0.90 eV wide at half its height in the cold, and 1.02 eV at 300 K. The two states' parabolas cross 2.2 eV up, which is the classical barrier to capture without light. Any error in HSE06's gap passes into these energies.", "In VASP the 4f electrons of Gd are held in the core, so any band edge, level or trapping that they would bring is left out.", "A hole traps itself beside it by 1.98 eV, and in the perfect crystal by 2.01 eV, both by VASP, so the defect hardly binds it, and the energy and levels at a charge of +1 aren't counted.", "These numbers aren't settled, and are only for information. With the Fermi level at the valence-band top, the formation energy came out at −1.88 eV at a charge of +1. A localised carrier's energy is from an orbital of the distorted cell without it, and moves with its band edge from r²SCAN to HSE06. Counted from the valence-band top, the runs put the level (+1/0) at 1.98 eV."]}, "run_times": {"this_property": ["Our DFT code, r²SCAN single point (32 atoms, 24 k-points): 24 s on 4 vCPUs (Intel Xeon).", "Our DFT code, HSE06 single point with band energies (32 atoms, 12 k-points, bands at 3 k-points): 2.0 min on 16 vCPUs (Intel Xeon).", "Our DFT code, r²SCAN single point with band energies (32 atoms, 48 k-points, bands at 4 k-points): 14 s on 16 vCPUs (Intel Xeon).", "Our DFT code, r²SCAN DFPT Γ-point phonons, permittivity and Born charges with their ground state (32 atoms, 24 k-points, further k-points of its own for the field's response): 87 s on 16 vCPUs (AMD EPYC).", "pydefect, finite-size charge corrections, 19 runs: 2 to 4 s each on 4 vCPUs (AMD EPYC), summing to 49 s.", "Our DFT code, r²SCAN single point, 2 runs (96 atoms, 1 k-point): 45 s and 1.7 min (spin-polarised) on 4 vCPUs (Intel Xeon).", "Its runs, timed or not, include those on the perfect crystal, and any on an element, but not those behind its hull of competing phases."]}}